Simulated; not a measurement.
{"formula": "Tl3CeAc2Se6", "space_group": "C2/m", "property": "relaxed structure and formation energy", "method": {"name": "r²SCAN+rVV10", "program": "dft", "known_error": "On compounds with a large volume per atom in our tests, it missed measured formation enthalpies by 0.06 eV per atom and volumes by 1.7% on average."}, "notes": ["A learned potential took the relaxation's first steps, and DFT finished it. No distortion of lower symmetry was looked for, except any that an order of spins or orbitals brings, so the crystal may be unstable against one.", "The hull is built from a list of measured and predicted phases of these elements, in the same method. Most of those were relaxed by a learned potential and then loosely by DFT, which in a few left the potential's cell as it was.", "Without spin–orbit coupling, which lowers free atoms of Tl, Pb, Bi and Po, the cohesive energy is too high.", "A label such as Tl1 counts that element's sites, in the structure's order.", "The formation energy is relative to hcp Tl, fcc Ce, fcc Ac and trigonal Se.", "Our list of phases has no other structure of this formula, so none was compared.", "r²SCAN leaves the 4f electron of trivalent Ce at the Fermi level, which can make an insulator a metal. A partly filled 4f shell has several states in r²SCAN, and a calculation can end in one that is up to 0.1 eV per atom above the lowest.", "Actinium has no stable isotope, so this crystal is radioactive.", "r²SCAN+rVV10 can choose the wrong magnetic order, or give one to a crystal that really has none.", "The moment on Ce is the spin alone, without the orbital moment, which opposes the spin and is usually larger."], "caution": "Some of these results are doubtful; see the notes after them.", "values": {"formation_energy_eV_per_atom": -1.616, "energy_above_hull_meV_per_atom": 23, "cohesive_energy_eV_per_atom": 4.56, "band_gap_eV": 1.04, "gap_is_direct": true, "least_direct_gap_eV": 1.04, "density_g_per_cm3": 7.08, "volume_Å3_per_atom": 32.87, "magnetic_order": "ferromagnetic", "kind_of_order_is_decided_in_this_method": false, "net_moment_μB_per_formula_unit": 1.0, "dimensions_of_bonding": 3, "is_polar": false, "nearest_neighbours_Å": {"Ce–Se": 3.0, "Ac–Se": 3.1, "Tl–Se": 3.32}, "neighbours": {"Tl1": "6 Se (4 at 3.32 and 2 at 3.41 Å) [TlSe₆ octahedron, angles 81 to 99°]", "Tl2": "6 Se (4 at 3.32 and 2 at 3.41 Å) [TlSe₆ octahedron, angles 81 to 97°]", "Ce": "6 Se (4 at 3.00 and 2 at 3.01 Å) [CeSe₆ octahedron]", "Ac": "6 Se (4 at 3.10 and 2 at 3.11 Å) [AcSe₆ octahedron, angles 84 to 94°]", "Se1": "1 Ce at 3.01 Å, 2 Ac at 3.11 Å and 3 Tl (2 at 3.32 and 1 at 3.41 Å)", "Se2": "1 Ce at 3.00 Å, 2 Ac at 3.10 Å and 3 Tl (2 at 3.32 and 1 at 3.41 Å)"}, "lowest_mixture_of_other_formulas": [{"formula": "TlAc5Se8", "space_group": "I-4", "share_of_atoms": 0.467, "formation_energy_eV_per_atom": -2.203, "structure_is_by_analogy": true}, {"formula": "TlCeSe2", "space_group": "R-3m", "share_of_atoms": 0.333, "formation_energy_eV_per_atom": -1.577, "structure_is_by_analogy": true}, {"formula": "Tl2Se", "space_group": "P3", "share_of_atoms": 0.2, "formation_energy_eV_per_atom": -0.424, "structure_is_by_analogy": true}], "energy_above_that_mixture_meV_per_atom": 23}, "structure": {"cell": {"a": 7.75, "b": 13.415, "c": 8.015, "beta": 108.79}, "sites": [["Tl", "2a", 0, 0, 0], ["Tl", "4g", 0, 0.3325, 0], ["Ce", "2d", 0, 0.5, 0.5], ["Ac", "4h", 0, 0.1666, 0.5], ["Se", "4i", 0.2506, 0, 0.7204], ["Se", "8j", 0.234, 0.3387, 0.7178]], "relaxed_in": "r²SCAN+rVV10", "before_relaxation": {"source": "a calculated one from the Alexandria database", "space_group": "C2/m", "cell": {"a": 7.809, "b": 13.518, "c": 8.129, "beta": 108.68}, "sites": [["Tl", "2a", 0, 0, 0], ["Tl", "4g", 0, 0.3335, 0], ["Ce", "2d", 0, 0.5, 0.5], ["Ac", "4h", 0, 0.1666, 0.5], ["Se", "4i", 0.2495, 0, 0.7161], ["Se", "8j", 0.2326, 0.3388, 0.714]]}}, "notes_on_the_results": {"notes": ["Through its 6 Se, each Tl shares edges with 6 Tl, 2 Ce and 4 Ac, and corners with 2 Ce and 4 Ac. Through its 6 Se, Ce shares edges with 6 Tl and 6 Ac, and corners with 6 Tl. Through its 6 Se, Ac shares edges with 6 Tl, 3 Ce and 3 Ac, and corners with 6 Tl.", "The magnetic order is undecided, since the lowest states are too close to rank with confidence. The spins lie 7.7 Å or more apart and hardly couple, so they would be paramagnetic at all but the lowest temperatures.", "The band gap is direct, at the zone-boundary point k = (0.5, 0.5, −0.5). Both edges of the gap belong to the majority spin. The valence bands are as high at Γ, to within 0.01 eV. The calculation leaves out spin–orbit coupling, which may narrow its gap. In our tests on 202 insulators with thallium, it took 0.15 eV off the gap in the median, and up to 1.0. Here k is in the reciprocal axes of the conventional cell.", "Its bands and formation energy have no values with spin–orbit coupling, since the further runs for that didn't find the crystal's magnetic state again. In r²SCAN+rVV10 their gaps are 0.97 eV with it and 1.04 eV without it, on their own k-mesh.", "Beside the open 4f shell of trivalent Ce, the gap in r²SCAN+rVV10 usually opens at the 4f levels, and one of this size was typically a third of HSE06's in our tests."]}, "run_times": {"relaxation_and_ground_state": ["The learned potential PET-MAD, first guess at the structure, which DFT may not use (12 atoms): 13 s on 4 vCPUs (AMD EPYC).", "r²SCAN+rVV10 single point, 2 runs (12 atoms): 1.9 min (60 k-points, light settings) and 2.6 min (3×3×3 k-mesh, spin-polarised) on 4 vCPUs (Intel Xeon).", "r²SCAN+rVV10 single point, 8 runs (spin-polarised): from 21 s (12 atoms, 60 k-points, light settings) to 6.8 min (24 atoms, 32 k-points, light settings) on 16 vCPUs, summing to 16 min.", "r²SCAN+rVV10 relaxation, 3 runs (spin-polarised): from 5.5 min (12 atoms, 96 k-points, 4 steps) to 13 min (12 atoms, 60 k-points, 10 steps) on 16 vCPUs (Intel Xeon), summing to 27 min.", "r²SCAN+rVV10 single point with band energies, 5 runs (12 atoms, spin-polarised): from 85 s (96 k-points, bands at 82 k-points) to 6.7 min (96 k-points, bands at 55 k-points) on 16 vCPUs, summing to 17 min.", "r²SCAN+rVV10+SOC single point with band energies (12 atoms, 3×3×3 k-mesh, bands at 16 k-points): 5.1 min on 16 vCPUs (Intel Xeon).", "Together these used 18 vCPU-hours."]}}